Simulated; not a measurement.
{"formula": "La3AlC3", "space_group": "Pmma", "property": "optical response and colour of a metal", "method": {"name": "r²SCAN+rVV10", "program": "dft", "known_error": "In our tests on 21 metals, its reflectance near 633 nm missed the measured one by 4 percentage points in the median, but by 19 to 28 in copper, TiN and AuAl₂, and in an earlier test by 38 in VN."}, "notes": ["The spectrum is that of independent particles, without local fields or spin–orbit coupling. The free electrons' damping isn't calculated, but taken as 0.1 eV. The transitions between bands are smeared by 0.1 eV, and their lifetimes, which would smooth peaks and dips, are left out.", "A reflectance is a flat surface's at normal incidence, and the colour is that of its mirror reflection in daylight. They and ε are means over polarisations. The film is free-standing and has that mean ε, and the sunlight is AM1.5G. The sphere is far smaller than the wavelength, and a value for a range is a mean over photon energy.", "r²SCAN+rVV10 misplaces the f levels of La, so the transitions from or to them are unreliable.", "The lowest plasmon is taken as the first energy at which ε₁ rises through zero with an ε₂ under 2, or under 5 if that zero is sharp. The strongest peak of energy loss can lie far higher. Over 8 eV ε₁ often grazes zero, so the plasmon can be many eV wide, and another zero could have counted. Its energy hasn't been tested against measurement."], "structure": {"cell": {"a": 7.641, "b": 3.836, "c": 10.374}, "sites": [["La", "2e", 0.25, 0, 0.0384], ["La", "4j", 0.0097, 0.5, 0.307], ["Al", "2e", 0.25, 0, 0.4854], ["C", "2e", 0.25, 0, 0.2909], ["C", "4j", 0.0058, 0.5, 0.9371]], "relaxed_in": "r²SCAN+rVV10", "starting_structure": "a calculated one, made by putting other elements into a structure from the Materials Project or the Crystallography Open Database and relaxing it with the learned potential PET-OMat"}, "values": {"unscreened_plasma_energy_of_free_electrons_eV": 2.6, "least_unscreened_plasma_energy_over_polarisations_eV": 1.82, "polarisation_of_plasmon_and_onset": "along a", "lowest_plasmon_eV": 11.23, "interband_onset_eV": null, "reflectance_percent": {"450 nm": 35, "550 nm": 40, "633 nm": 47, "650 nm": 48}, "permittivity_at_633_nm": {"ε1": -0.46, "ε2": 13}, "interband_ε2": {"0.5 eV": 26, "0.75 eV": 21, "1 eV": 17, "1.25 eV": 15, "1.5 eV": 15, "2 eV": 12, "3 eV": 6.9, "5 eV": 5.5}, "plasmonic_quality_−ε1/ε2_at_633_nm": 0.04, "colour_CIELAB": {"L*": 70, "a*": 3, "b*": 8, "C*": 8}, "sunlight_absorbed_by_an_opaque_piece_percent": 55, "daylight_through_a_10_nm_film_percent": 41, "width_of_hyperbolic_range_eV": 0.0, "absorption_of_a_small_sphere_in_water_um2_per_um3": {"400 to 700 nm": 23, "700 to 1350 nm": 7.5}, "mean_interband_ε2_from_800_to_2500_nm": 18}, "ground_state": {"method": "r²SCAN+rVV10", "program": "dft", "energy_above_hull_meV_per_atom": 0, "magnetic_order": "none"}, "notes_on_the_results": {"notes": ["The free electrons' plasma energy is 2.60 eV (2.9 along a, 2.9 along b and 1.8 along c). The plasmon is given for light polarised along a, where the crystal conducts best. That polarisation's ε₁ first rises through zero at 0.85 eV, but with an ε₂ of 16 that is too damped to count as a plasmon. The lowest zero that is sharp, or has little loss, is the plasmon at 11.23 eV.", "Up to 8 eV, the mean ε₂ of the transitions between bands has local peaks of 8.1 at 4.3 eV and 5.4 at 6.7 eV. For light polarised along a, the ε₂ of the transitions between bands is already over 1 at 0.3 eV, the lowest energy that is looked at, so no onset is given. A clear window, in which it stays under 1 just above the plasmon, is looked for only where the plasmon lies under 5 eV.", "At 633 nm, by axis, ε is 0.23 + 12i along a, −0.59 + 12i along b and −1.0 + 15i along c. Depending on the polarisation, it reflects 44% along a, 47% along b and 50% along c, a contrast of 6 points.", "The absorption of a small sphere of it in water has no strong, clear peak between 0.5 and 5 eV, but rises to 60 μm² per μm³ by 5 eV. The sphere's plasmon needs ε₁ near −3.5 and a small ε₂.", "From 0.36 eV to 1.05 eV, ε₁ is negative for one polarisation and positive for another, and that is the widest of several such stretches. But to count as hyperbolic it has to be larger in size than ε₂ in both, and no such range is 0.05 eV wide. Within that stretch it comes nearest at 0.74 eV, where ε is −3.0 + 19i along a, −11 + 24i along b and 13 + 27i along c."]}, "run_times": {"this_property": ["r²SCAN+rVV10 single point with independent-particle optics (14 atoms, 192 k-points, 158 empty bands, k·p interpolation between the k-points): 42 min on 4 vCPUs (AMD EPYC)."]}}